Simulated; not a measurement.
{"formula": "CePaSi2O8", "space_group": "I-4m2", "property": "Bader charges", "method": {"name": "r²SCAN, with Bader's analysis of the density", "program": "our DFT code", "known_error": "In our tests on over 100 crystals, our DFT code's and VASP's mean charges of an element differed by 0.01 e in the median, and by about 0.3 e at most, in perchlorates, where our DFT code's match a calculation with all the electrons."}, "notes": ["A Bader charge is not an oxidation state: in a salt it's usually smaller, and in an alloy it also counts how the atoms share the space.", "Our own script averages the atoms' charges, and gives any maximum of the density on a bond between two like atoms of a non-metal or metalloid to those atoms.", "The values leave out spin–orbit coupling.", "The remaining notes are on the crystal's structure and ground state.", "Few compounds of Pa have been made, so a missing competing phase is likelier than usual.", "r²SCAN leaves the 4f electron of trivalent Ce at the Fermi level, which can make an insulator a metal. A partly filled 4f shell has several states in r²SCAN, and a calculation can end in one that is up to 0.1 eV per atom above the lowest.", "Beside the open 4f shell of trivalent Ce, Eu or Yb, the gap in r²SCAN usually opens at the 4f levels, and was 4 to 8 times too narrow in our tests on five oxides.", "r²SCAN can choose the wrong magnetic order, or give one to a crystal that really has none."], "caution": "The crystal's structure or ground state is in some doubt; see the notes after the results.", "values": {"mean_charges_e": {"Ce": 2.33, "Pa": 3.06, "Si": 3.31, "O": -1.5}, "mean_basin_volumes_Å3": {"Ce": 15.6, "Pa": 15.2, "Si": 2.9, "O": 14.8}}, "structure": {"cell": {"a": 7.042, "c": 6.238}, "sites": [["Ce", "2a", 0, 0, 0], ["Pa", "2c", 0, 0.5, 0.25], ["Si", "2b", 0, 0, 0.5], ["Si", "2d", 0, 0.5, 0.75], ["O", "8i", 0.1837, 0, 0.6616], ["O", "8i", 0.3268, 0, 0.0767]], "relaxed_in": "r²SCAN", "starting_structure": "a calculated one from the Alexandria database"}, "ground_state": {"method": "r²SCAN", "program": "our DFT code", "energy_above_hull_meV_per_atom": 35, "magnetic_order": "ferromagnetic", "kind_of_order_is_decided_in_this_method": false}, "notes_on_the_results": {"notes": ["The remaining notes are on the crystal's structure and ground state.", "A distortion to a lower symmetry shifts atoms by up to 0.01 Å, which is averaged out in the structure that is given."]}, "run_times": {"this_property": ["Our DFT code, r²SCAN single point with Bader charges (24 atoms, 144 k-points, spin-polarised): 3.3 min on 16 vCPUs (Intel Xeon)."]}}